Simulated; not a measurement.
{"formula": "WIr", "space_group": "Pmma", "property": "electron–phonon coupling and superconductivity", "method": {"name": "Harmonic phonons and their coupling to the electrons by linear response in r²SCAN, without spin–orbit coupling, and then the isotropic Eliashberg equations, with an assumed μ* of 0.13, the conventional value (arXiv:cond-mat/9604124), which we take at the phonons' root mean square energy", "program": "dft", "known_error": "In our tests on 39 superconductors it gave 0.3 to 5.5 times the measured transition temperature, and typically 1.3 times, on 20 its λ was typically 1.5 times the value inferred from experiment, and a few metals that hardly superconduct, or don't, got transitions of up to 12 K."}, "notes": ["The mesh of phonons stands for a supercell 11 Å wide. The electrons' smearing of 0.4 eV, with which the phonons were calculated, can hide a weak charge-density wave. For the sums over the Fermi surface, the phonons and their coupling were interpolated onto a much denser mesh.", "Spin–orbit coupling is left out, which may matter with W and Ir.", "Our own script gets the gap at 0 K, which is Δ and not 2Δ, from the isotropic transition by Mitrović's fit, the coherence length from that gap, and the penetration depth from λ and the plasma energy, as means over directions for a crystal without defects."], "structure": {"cell": {"a": 4.456, "b": 2.766, "c": 4.827}, "sites": [["W", "2e", 0.25, 0, 0.1724], ["Ir", "2f", 0.25, 0.5, 0.6768]], "relaxed_in": "r²SCAN", "starting_structure": "a measured one from the Crystallography Open Database"}, "values": {"electron_phonon_coupling_lambda": 0.5, "lambda_by_the_element_that_moves": {"W": 0.28, "Ir": 0.22}, "three_lowest_branches_share_of_lambda_percent": 32, "most_strongly_coupled_share_of_the_zone_that_gives_half_of_lambda_percent": 39, "superconducting_temperature_K": 1.4, "superconducting_temperature_at_other_mu_star_K": {"0.10": 2.3, "0.16": 0.7}, "superconducting_temperature_anisotropic_K": 1.9, "superconducting_temperature_by_mcmillans_formula_K": 1.5, "superconducting_temperature_by_allen_and_dynes_formula_K": 1.5, "superconducting_gap_meV": 0.21, "gap_spread_percent": 94, "london_penetration_depth_nm": 36, "coherence_length_nm": 440, "sommerfeld_coefficient_with_phonon_enhancement_mJ_per_K2_per_mol_of_formula_units": 4.2, "states_of_both_spins_at_fermi_level_per_eV_per_atom": 0.6, "plasma_energy_eV": 6.7, "root_mean_square_fermi_speed_1e6_m_per_s": 0.65, "coupling_weighted_logarithmic_mean_phonon_energy_meV": 17, "coupling_weighted_root_mean_square_phonon_energy_meV": 18, "lambda_times_mean_square_phonon_energy_meV2": 160, "phonon_energy_below_which_half_of_lambda_lies_meV": 18, "highest_phonon_energy_meV": 27}, "ground_state": {"method": "r²SCAN", "program": "dft", "energy_above_hull_meV_per_atom": 0, "magnetic_order": "none"}, "notes_on_the_results": {"notes": ["The anisotropic transition temperature is from equations that let the gap vary over the Fermi surface, and follow the density of states away from the Fermi level. At a quarter of that temperature, the middle 90% of the states at the Fermi level have gaps of 0.13 to 0.37 meV, a spread of 94% of their mean.", "With an eighth of the points on the mesh for the Fermi surface, λ comes out 1% higher, and the transition 0.1 K higher. The full mesh's density of states is within 3% of the converged one. The phonons' own mesh wasn't refined. At q = (0.5, 0, 0), q = (0.5, 0, 0.5), q = (0.5, 0.5, 0) and q = (0.5, 0.5, 0.5) in the reciprocal axes of the cell that is given, where a distortion would double the primitive cell, the phonons are merely interpolated, so an instability there could be missed."]}, "run_times": {"this_property": ["r²SCAN single point (4 atoms, 144 k-points): 3 s on 4 vCPUs (AMD EPYC 9R45).", "r²SCAN relaxation, 2 runs (4 atoms): 7 s (600 k-points, 4 steps) and 44 s (3,520 k-points, 6 steps) on 4 vCPUs (Intel Xeon).", "r²SCAN DFPT electron–phonon coupling with its ground state, Boltzmann resistivity and Eliashberg equations (4 atoms, 648 k-points, 24-point q-mesh, 12,288-point fine k- and q-mesh): 15 min on 60 vCPUs (AMD EPYC).", "Together these used 15 vCPU-hours."]}}